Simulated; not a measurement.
{"material": "amorphous Sb₄₀Ge₈Se₅₂", "nominal_atomic_percent": {"Ge": 8.0, "Sb": 40.0, "Se": 52.0}, "how_its_cells_were_made": "A learned potential (a NEP) cooled 6 melts of about 100 atoms (starting temperature 1200 K) at 0.7 K/ps, under 0.3 GPa, and another, PET-MAD, annealed them. VASP, in r²SCAN+rVV10 without spin, then relaxed each glass's atoms and volume at 0 K. The melts were cooled under a load, which was chosen to bring six trial glasses near their measured densities. So fast a quench leaves more disorder than a real glass has, and the composition may really crystallise or unmix.", "cell": "Number 6 of 6. One cell's values scatter about the glass's.", "atoms_in_the_cell": {"Ge": 8, "Sb": 40, "Se": 52}, "structure": {"method": "A learned potential's quench, last relaxed in r²SCAN+rVV10 by our DFT code.", "cubic_cell_side_angstrom": 14.575, "positions_angstrom": {"Ge": [[8.03, 11.22, 8.75], [5.4, 1.91, 7.92], [2.38, 7.8, 1.97], [6.44, 14.49, 10.16], [4.99, 13.79, 1.31], [9.71, 10.73, 13.14], [9.29, 4.57, 5.67], [13.03, 11.08, 11.46]], "Sb": [[2.3, 1.57, 4.83], [5.06, 10.23, 7.06], [13.29, 12.34, 4.73], [10.3, 13.82, 7.38], [8.88, 12.56, 5.12], [3.19, 3.96, 6.2], [12.58, 1.98, 4.35], [4.98, 0.64, 5.3], [12.22, 6.51, 5.64], [9.11, 8.53, 11.67], [11.96, 4.34, 0.65], [8.16, 3.38, 14.5], [11.58, 7.84, 13.01], [3.16, 2.56, 10.83], [10.16, 6.24, 8.72], [14.18, 3.38, 7.87], [8.54, 7.82, 1.54], [0.9, 3.61, 13.8], [13.46, 7.85, 2.25], [2.33, 8.38, 12.81], [11.23, 0.39, 2.17], [10.08, 3.28, 3.5], [10.63, 11.02, 8.18], [2.5, 1.76, 1.89], [6.15, 5.09, 13.25], [7.33, 4.69, 10.68], [1.5, 12.68, 11.38], [6.44, 2.68, 3.8], [7.06, 7.87, 13.57], [5.88, 6.6, 4.47], [5.39, 9.8, 11.02], [3.07, 11.38, 2.56], [12.98, 0.17, 11.75], [1.84, 8.82, 5.94], [8.53, 2.27, 11.84], [2.24, 6.65, 8.8], [13.81, 0.35, 0.94], [13.35, 3.85, 10.68], [8.74, 12.36, 0.56], [5.28, 10.04, 1.04]], "Se": [[5.18, 1.55, 1.22], [14.14, 12.15, 9.64], [3.59, 7.03, 0.06], [4.0, 7.48, 7.01], [13.85, 5.68, 13.96], [9.58, 6.92, 5.59], [9.63, 14.42, 14.12], [1.27, 9.75, 1.22], [11.5, 9.96, 14.57], [0.35, 13.47, 3.18], [6.27, 1.05, 12.24], [8.6, 1.24, 4.23], [12.99, 8.79, 4.66], [4.04, 4.86, 3.88], [3.9, 10.96, 9.23], [4.3, 0.01, 9.17], [9.8, 5.34, 14.11], [1.01, 0.64, 11.95], [2.01, 4.77, 11.71], [11.56, 6.1, 2.6], [7.67, 1.28, 8.65], [13.17, 8.76, 11.14], [9.9, 10.28, 5.78], [2.8, 13.22, 0.65], [11.19, 5.28, 10.95], [12.4, 7.36, 8.09], [7.04, 9.03, 8.67], [2.59, 11.24, 6.0], [14.22, 2.63, 2.2], [12.68, 14.28, 6.41], [6.19, 12.36, 14.32], [5.06, 4.01, 9.43], [0.91, 5.36, 6.55], [12.32, 1.88, 13.54], [7.34, 9.88, 2.69], [4.0, 8.55, 3.53], [4.09, 7.44, 11.02], [0.92, 8.78, 8.46], [3.59, 10.62, 12.94], [11.14, 12.57, 3.21], [1.81, 2.15, 8.54], [6.84, 12.49, 7.09], [10.46, 3.86, 7.62], [6.94, 4.3, 6.04], [12.28, 1.66, 9.73], [6.92, 5.85, 2.21], [14.43, 11.8, 13.24], [10.86, 12.07, 11.43], [7.45, 12.4, 10.8], [2.86, 4.11, 0.85], [0.85, 6.29, 2.94], [5.36, 13.08, 3.54]]}}, "density": {"method": "The volume that VASP's r²SCAN+rVV10 gave after the learned potential's quench.", "known_error": "It was about 4% under the measured density in 32 chalcogenide glasses and films.", "g_per_cm3": 5.13}, "thermal_conductivity": {"method": "Calculated by the harmonic theory of Allen and Feldman, in r²SCAN+rVV10 without spin, by our plane-wave PAW DFT code. That relaxed the cell's atoms again at its volume, to 0.003 eV/Å, and found its force constants by perturbation theory, at 300 eV and Γ. They were interpolated to 4×4×4 wavevectors, with the long-ranged forces of the Born charges. A mode's diffusivity sums its couplings to the others by the heat flux, and we gave that sum's delta function a Gaussian's standard deviation of 0.34 meV, which is four spacings of the lower half of the modes. The modes have Bose–Einstein statistics, and the structure is frozen at every temperature. Anharmonicity, the long free paths of sound waves, any electrons' heat and a film's interfaces are left out.", "known_error": "It usually reads low, and it failed its check on changes. For about 35 chalcogenide glasses and films at room temperature, it gave a median of about 0.75 of the measured value, and 0.6 to 1.15 for eight in ten. Most bulk selenides read about 0.7, as did Ge₂Sb₂Te₅, the best-measured film, while one laboratory's films and two Te-rich glasses mostly read high. It followed the changes among bulk Ge–Ga–Se glasses, but among like tellurides it did worse than assuming none. Other temperatures are unchecked, and many such glasses soften or crystallise below 600 K.", "at_300_k_w_per_m_k": 0.152, "along_x_y_and_z_at_300_k_w_per_m_k": [0.151, 0.158, 0.145], "by_temperature_w_per_m_k": {"100 K": 0.138, "150 K": 0.146, "200 K": 0.149, "250 K": 0.151, "300 K": 0.152, "400 K": 0.153, "500 K": 0.153, "600 K": 0.153}}, "dielectric_response": {"method": "Perturbation theory in r²SCAN+rVV10 by our DFT code, on one shifted k-point, with the ions' part from the harmonic modes at Γ. One soft mode can dominate that part in a cell.", "known_error": "These weren't checked against measurements, and defect levels in a quenched cell's gap can inflate them. In 99 chalcogenide cells the electronic constant was a median 6% above that of a method in VASP, and the static one 9%. In this cell, the program warned that the k-points may be too few for this response.", "electronic_dielectric_constant": 11.2, "static_dielectric_constant": 31.6, "mean_born_charges_e": {"Ge": 2.26, "Sb": 2.2, "Se": -2.04}}, "run_times": ["r²SCAN+rVV10 relaxation, perturbation theory with a field and Allen–Feldman sums in our DFT code (100 atoms): 1,410 s on 16 vCPUs (AMD EPYC)."]}